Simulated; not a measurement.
{"formula": "Mn5Co24", "space_group": "I-43m", "property": "relaxed structure and formation energy", "method": {"name": "r²SCAN", "program": "dft", "known_error": "On magnetic metals in our tests, it missed measured formation enthalpies by 0.08 eV per atom and volumes by 2% on average. Its competing phases and elements may have used any of our builds. Put on one zero, their energies agreed within 0.13 meV per atom in nine of ten, but about one magnetic run in fifty ended in another state."}, "notes": ["A learned potential took the relaxation's first steps, and DFT finished it. No distortion of lower symmetry was looked for, except any that an order of spins or orbitals brings, so the crystal may be unstable against one.", "The hull is built from a list of measured and predicted phases of these elements, in the same method. Most of those were relaxed by a learned potential and then loosely by DFT, which in a few left the potential's cell as it was.", "In our tests the cohesive energies of 22 transition metals missed by 0.4 eV per atom on average, and a compound carries its elements' errors in proportion.", "The states at the Fermi level are averaged over about 0.1 eV.", "A label such as Mn1 counts that element's sites, in the structure's order.", "The formation energy is relative to antiferromagnetic δ-Mn (lower in r²SCAN than its usual form) and ferromagnetic fcc Co (lower in r²SCAN than its usual form).", "Our list of phases has no other structure of this formula, so none was compared.", "r²SCAN puts the magnetic metals Cr, Fe and Co too low in energy beside many of their compounds, so one that has been made can seem unstable, most of all where that element is among its competing phases. In our tests, the formation energies of CoSb, Co₂P, Zr₂Co, HfCo₂, FeGe, FeSi and Cr₃Si lay about 0.1 to 0.2 eV per atom above measured ones, but those of Pt's alloys with Cr or Fe (CrPt₃, FePt, FePt₃ and Fe₃Pt) lay about as far below.", "r²SCAN can give a metal moments that are too large, or that the real one lacks, and can choose the wrong order."], "values": {"formation_energy_eV_per_atom": -0.061, "energy_above_hull_meV_per_atom": 17, "cohesive_energy_eV_per_atom": 4.53, "band_gap_eV": 0.0, "states_at_fermi_level_per_eV_per_atom": 0.78, "unenhanced_sommerfeld_coefficient_mJ_per_K2_per_mol_of_atoms": 1.83, "density_g_per_cm3": 8.52, "volume_Å3_per_atom": 11.36, "magnetic_order": "ferromagnetic", "kind_of_order_is_decided_in_this_method": true, "net_moment_μB_per_formula_unit": 62.05, "dimensions_of_bonding": 3, "is_polar": false, "nearest_neighbours_Å": {"Co–Co": 2.26, "Mn–Co": 2.49}, "neighbours": {"Mn1": "12 Co at 2.71 Å and 4 Mn at 2.79 Å", "Mn2": "15 Co at 2.49 to 2.88 Å and 1 Mn at 2.79 Å", "Co1": "8 Co at 2.26 to 2.60 Å and 4 Mn (2 at 2.68, 1 at 2.71 and 1 at 2.76 Å) [distorted icosahedron]", "Co2": "11 Co at 2.28 to 2.61 Å and 2 Mn at 2.49 and 2.88 Å"}, "lowest_mixture_of_other_formulas": [{"formula": "MnCo2", "space_group": "Cmmm", "share_of_atoms": 0.517, "formation_energy_eV_per_atom": -0.151, "structure_is_from": "our own calculations"}, {"formula": "Co", "share_of_atoms": 0.483}], "energy_above_that_mixture_meV_per_atom": 17}, "structure": {"cell": {"a": 8.701}, "sites": [["Mn", "2a", 0, 0, 0], ["Mn", "8c", 0.1852, 0.1852, 0.1852], ["Co", "24g", 0.0917, 0.0917, 0.7171], ["Co", "24g", 0.1404, 0.1404, 0.4638]], "relaxed_in": "r²SCAN", "before_relaxation": {"source": "a calculated one from the Alexandria database", "space_group": "I-43m", "cell": {"a": 8.726}, "sites": [["Mn", "2a", 0, 0, 0], ["Mn", "8c", 0.1842, 0.1842, 0.1842], ["Co", "24g", 0.0912, 0.0912, 0.7172], ["Co", "24g", 0.1424, 0.1424, 0.4635]]}}, "run_times": {"relaxation_and_ground_state": ["The learned potential PET-OMat, first guess at the structure, which DFT may not use (29 atoms): 11 s on 4 vCPUs (AMD EPYC).", "r²SCAN single point (29 atoms, 3×3×3 k-mesh, spin-polarised): 24 s on 4 vCPUs (AMD EPYC).", "r²SCAN single point, 21 runs (spin-polarised): from 21 s to 91 s (both of those: 29 atoms, 6×6×6 k-mesh, light settings) on 16 vCPUs (AMD EPYC), summing to 14 min.", "r²SCAN relaxation, 2 runs (29 atoms, 5×5×5 k-mesh, spin-polarised, 6 steps): 40 to 49 s each on 16 vCPUs (AMD EPYC).", "r²SCAN single point with band energies (29 atoms, 7×7×7 k-mesh, bands at 47 k-points, spin-polarised): 85 s on 16 vCPUs (AMD EPYC).", "Together these used 4.6 vCPU-hours."]}}